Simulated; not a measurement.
{"formula": "SrCaB5O9Cl·H2O", "space_group": "P1", "property": "Bader charges", "method": {"name": "r²SCAN, with Bader's analysis of the density", "program": "our DFT code", "known_error": "In our tests on over 100 crystals, our DFT code's and VASP's mean charges of an element differed by 0.01 e in the median, and by about 0.3 e at most, in perchlorates, where our DFT code's match a calculation with all the electrons."}, "notes": ["Sites are numbered by element in the order of the structure's list, and are given only where an element's atoms differ by 0.05 e or more.", "A Bader charge is not an oxidation state: in a salt it's usually smaller, and in an alloy it also counts how the atoms share the space.", "Our own script averages the atoms' charges, and gives any maximum of the density on a bond between two like atoms of a non-metal or metalloid to those atoms.", "The remaining notes are on the crystal's structure and ground state.", "The gap in r²SCAN is typically 20 to 30% too narrow, by our tests."], "caution": "The crystal's structure or ground state is in some doubt; see the notes after the results.", "values": {"mean_charges_e": {"Sr": 1.7, "Ca": 1.67, "H": 0.62, "B": 2.43, "O": -1.6, "Cl": -0.8}, "charges_of_unlike_sites_e": {"O1": -1.28, "O2": -1.63, "O3": -1.64, "O4": -1.63, "O5": -1.62, "O6": -1.64, "O7": -1.64, "O8": -1.64, "O9": -1.63, "O10": -1.64}, "mean_basin_volumes_Å3": {"Sr": 17.8, "Ca": 12.2, "H": 1.8, "B": 1.3, "O": 13.8, "Cl": 30.3}}, "structure": {"cell": {"a": 6.384, "b": 6.464, "c": 6.621, "alpha": 75.85, "beta": 60.99, "gamma": 60.75}, "sites": [["Sr", "1a", 0.0281, -0.0275, -0.0132], ["Ca", "1a", 0.8871, 0.4576, 0.4484], ["H", "1a", -0.1093, 0.5753, 0.9981], ["H", "1a", 0.1861, 0.4042, 0.9389], ["B", "1a", 0.3522, 0.9789, 0.3301], ["B", "1a", 0.3779, 0.5693, 0.439], ["B", "1a", 0.4911, 0.1296, 0.5397], ["B", "1a", 0.5918, 0.0258, 0.8785], ["B", "1a", 0.9554, 0.8992, 0.4814], ["O", "1a", 0.0365, 0.5427, 0.0333], ["O", "1a", 0.1063, 0.0323, 0.3193], ["O", "1a", 0.1312, 0.6404, 0.4551], ["O", "1a", 0.2855, 0.1394, 0.497], ["O", "1a", 0.3972, 0.109, 0.8036], ["O", "1a", 0.4733, 0.7298, 0.4053], ["O", "1a", 0.5402, 0.3427, 0.4697], ["O", "1a", 0.5494, 0.0113, 0.1018], ["O", "1a", 0.7475, 0.9305, 0.4293], ["O", "1a", 0.8524, 0.9661, 0.7203], ["Cl", "1a", 0.6253, 0.5113, 0.9138]], "relaxed_in": "r²SCAN", "starting_structure": "a calculated one from the Materials Project"}, "ground_state": {"method": "r²SCAN", "program": "our DFT code", "energy_above_hull_meV_per_atom": 0, "magnetic_order": "none"}, "notes_on_the_results": {"notes": ["The remaining notes are on the crystal's structure and ground state.", "The crystal's relaxation moved far from the starting structure."]}, "run_times": {"this_property": ["Our DFT code, r²SCAN single point with Bader charges (20 atoms, 6×6×6 k-mesh): 19 s on 16 vCPUs (AMD EPYC)."]}}